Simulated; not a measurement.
{"formula": "ScPt2Si2", "space_group": "C2/m", "property": "optical response and colour of a metal", "method": {"name": "r²SCAN", "program": "dft", "known_error": "In our tests on 21 metals, its reflectance near 633 nm missed the measured one by 4 percentage points in the median, but by 19 to 28 in copper, TiN and AuAl₂, and in an earlier test by 38 in VN."}, "notes": ["The spectrum is that of independent particles, without local fields or spin–orbit coupling. The free electrons' damping isn't calculated, but taken as 0.1 eV. The transitions between bands are smeared by 0.1 eV, and their lifetimes, which would smooth peaks and dips, are left out.", "A reflectance is a flat surface's at normal incidence, and the colour is that of its mirror reflection in daylight. They and ε are means over polarisations. The film is free-standing and has that mean ε, and the sunlight is AM1.5G. The sphere is far smaller than the wavelength, and a value for a range is a mean over photon energy.", "The lowest plasmon is taken as the first energy at which ε₁ rises through zero with an ε₂ under 2, or under 5 if that zero is sharp. The strongest peak of energy loss can lie far higher. Over 8 eV ε₁ often grazes zero, so the plasmon can be many eV wide, and another zero could have counted. Its energy hasn't been tested against measurement."], "caution": "The crystal's structure or ground state is in some doubt; see the notes after the results.", "values": {"unscreened_plasma_energy_of_free_electrons_eV": 4.7, "least_unscreened_plasma_energy_over_polarisations_eV": 4.09, "polarisation_of_plasmon_and_onset": "in the direction in which the crystal conducts best", "lowest_plasmon_eV": 15.49, "interband_onset_eV": null, "reflectance_percent": {"450 nm": 43, "550 nm": 47, "633 nm": 51, "650 nm": 52}, "permittivity_at_633_nm": {"ε1": 0.48, "ε2": 15}, "interband_ε2": {"0.5 eV": 28, "0.75 eV": 30, "1 eV": 30, "1.25 eV": 26, "1.5 eV": 19, "2 eV": 15, "3 eV": 11, "5 eV": 8.3}, "colour_CIELAB": {"L*": 75, "a*": 1, "b*": 5, "C*": 5}, "sunlight_absorbed_by_an_opaque_piece_percent": 45, "daylight_through_a_10_nm_film_percent": 30, "width_of_hyperbolic_range_eV": 0.0, "absorption_of_a_small_sphere_in_water_um2_per_um3": {"400 to 700 nm": 17, "700 to 1350 nm": 5.8}, "mean_interband_ε2_from_800_to_2500_nm": 27}, "structure": {"cell": {"a": 5.42, "b": 6.67, "c": 5.162, "beta": 117.89}, "sites": [["Sc", "2a", 0, 0, 0], ["Pt", "4h", 0, 0.2186, 0.5], ["Si", "4i", 0.4021, 0, 0.7435]], "relaxed_in": "r²SCAN", "starting_structure": "a calculated one from the Alexandria database"}, "ground_state": {"method": "r²SCAN", "program": "dft", "energy_above_hull_meV_per_atom": 58, "magnetic_order": "none"}, "notes_on_the_results": {"notes": ["The free electrons' plasma energy is 4.70 eV (5.6 perpendicular to the ab plane, 4.2 along b and 4.1 along a). The plasmon is given for light polarised in the direction in which the crystal conducts best. That polarisation's ε₁ first rises through zero at 2.49 eV, but with an ε₂ of 8.5 that is too damped to count as a plasmon. The lowest zero that is sharp, or has little loss, is the plasmon at 15.49 eV.", "Up to 8 eV, the mean ε₂ of the transitions between bands has a local peak of 31 at 0.9 eV. For light polarised in the direction in which the crystal conducts best, the ε₂ of the transitions between bands is already over 1 at 0.3 eV, the lowest energy that is looked at, so no onset is given. A clear window, in which it stays under 1 just above the plasmon, is looked for only where the plasmon lies under 5 eV.", "At 633 nm, by axis, ε is −4.6 + 10i at 14° from c, −1.8 + 21i along b and 7.8 + 15i at 14° from a. Depending on the polarisation, the reflectance runs from 43 to 56%, a contrast of 13 points.", "The absorption of a small sphere of it in water has no strong, clear peak between 0.5 and 5 eV, but rises to 50 μm² per μm³ by 5 eV. The sphere's plasmon needs ε₁ near −3.5 and a small ε₂.", "From 0.58 eV to 3.48 eV, ε₁ is negative for one polarisation and positive for another, and that is the widest of several such stretches. But to count as hyperbolic it has to be larger in size than ε₂ in both, and no such range is 0.05 eV wide. Within that stretch it comes nearest at 1.88 eV, where ε is −5.6 + 11i at 14° from c and 7.7 + 15i at 14° from a.", "The remaining notes are on the crystal's structure and ground state.", "Another structure of this formula, one built by analogy with a form of YPt₂Si₂, in space group P4/nmm, lies 28 meV per atom below the crystal."]}, "run_times": {"this_property": ["r²SCAN single point with independent-particle optics (5 atoms, 768 k-points, 70 bands, k·p interpolation between the k-points): 2.5 min on 4 vCPUs (Intel Xeon)."]}}